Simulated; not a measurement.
{"formula": "MnPt", "space_group": "P4/mmm", "property": "lattice thermal conductivity", "of": {"temperature_K": 600}, "method": {"name": "the phonons' Boltzmann equation with three-phonon, four-phonon and isotope scattering but none by electrons or spins, and wave-like tunnelling between branches, on forces from r²SCAN", "program": "The DFT code, phono3py 4.13 and FourPhonon 1.3, with our own scripts for the force constants", "known_error": "In our test on six metals, against the lattice's part in published calculations that have the electrons' scattering, three came within 15% and three were about 2 to 4 times too high, and four carbides and nitrides that we checked for their high values were 4 to 9 times too high."}, "notes": ["The conductivity is a mean over directions, for the perfect lattice as it is at 0 K, whether or not that survives to this temperature.", "The force constants were fitted to the forces in 78 randomly displaced supercells, without the long-range forces of Born charges, which need a gap.", "The forces are those of its antiferromagnetic order at 0 K. Heat that the spins carry is left out, and so is their scattering of phonons.", "In r²SCAN the crystal has no gap, or one of under 0.1 eV. Heat that electrons carry, which is most of a good metal's, is left out, and so is their scattering of phonons. In our test, InAs, InSb and black phosphorus, whose calculated gaps are under 0.1 eV, came within 13% of their measured conductivities. Cu, TiC and θ-TaN came within 15% of the lattice's part in published calculations that have that scattering, but W was 4 times as high. Al was about 2 to 3.5 times as high as published even without it.", "The strongest bonds set the cubic forces' share, which says little of a loosely held atom.", "The carriers' medians are weighted by the heat that each mode carries, and that of the free path needn't be the product of the other two. These medians follow whichever modes still carry the heat, so more scattering can raise them.", "Branches are counted from the lowest at each wavevector.", "The phonons' mesh has 10,051 wavevectors, and a listed mode's share of the heat is that of all its equivalent wavevectors together. The modes nearest Γ also stand for the longer waves that the mesh misses, so their shares, and those of the lowest frequencies, depend on the mesh. The four-phonon rates are sampled at random, so the lifetime and share of a mode that is scattered mostly that way can be far off.", "Tunnelling between branches is in the conductivity, and is left out of the shares of the heat and of the medians. Tunnelling isn't calculated again for any figure in grains, with one isotope or without four-phonon scattering.", "The grains' walls are taken to scatter every phonon.", "The heat capacity and the diffusivity too are the vibrations' alone.", "The supercells' electrons are smeared by 0.2 eV, which weakens any anomaly that comes from the Fermi surface.", "Wavevectors q are in the reciprocal axes of the conventional cell.", "The values leave out spin–orbit coupling.", "The remaining notes are on the crystal's structure and ground state.", "r²SCAN can give a metal moments that are too large, or that the real one lacks, and can choose the wrong order.", "r²SCAN's large moments on Mn made several metals' volumes over 5% too large in our tests."], "values": {"conductivity_W_per_m_K": 5.1, "conductivity_by_axis_W_per_m_K": {"a": 5.2, "b": 5.2, "c": 4.9}, "isotopically_pure_conductivity_W_per_m_K": 5.1, "conductivity_in_100_nm_grains_W_per_m_K": 3.8, "lattice_thermal_diffusivity_mm2_per_s": 1.8, "isochoric_heat_capacity_MJ_per_m3_K": 2.78, "heat_carriers": {"median_free_path_nm": 14, "median_speed_km_per_s": 2.2, "median_lifetime_ps": 6.3, "percent_of_heat_capacity_that_carries_half_the_heat": 2.6}, "frequency_below_which_heat_is_carried_cm-1": {"50%": 71, "90%": 140}, "percent_of_heat_by_frequency_cm-1": {"0 to 20": 5, "20 to 40": 20, "40 to 60": 14, "60 to 80": 21, "80 to 100": 17, "100 to 120": 8, "120 to 140": 4, "140 to 160": 1, "160 to 180": 2, "180 to 200": 3, "over 200": 4}, "percent_of_heat_by_branch": {"1": 30, "2": 23, "3": 37, "4": 5, "5": 3, "6": 1}, "modes_that_carry_the_most_heat": [{"branch": 3, "at": "q = (0, 0, 1/19)", "equivalent_wavevectors": 2, "frequency_cm-1": 21, "speed_km_per_s": 4.3, "lifetime_ps": 390, "percent_of_heat": 7.4}, {"branch": 3, "at": "q = (1/23, 0, 0)", "equivalent_wavevectors": 4, "frequency_cm-1": 23, "speed_km_per_s": 4.5, "lifetime_ps": 76, "percent_of_heat": 3.4}, {"branch": 1, "at": "q = (1/23, 0, 1/19)", "equivalent_wavevectors": 8, "frequency_cm-1": 16, "speed_km_per_s": 2.2, "lifetime_ps": 95, "percent_of_heat": 1.7}, {"branch": 3, "at": "q = (1/23, 0, 1/19)", "equivalent_wavevectors": 8, "frequency_cm-1": 34, "speed_km_per_s": 4.7, "lifetime_ps": 17, "percent_of_heat": 1.3}, {"branch": 3, "at": "q = (1/23, 1/23, 0)", "equivalent_wavevectors": 4, "frequency_cm-1": 31, "speed_km_per_s": 4.2, "lifetime_ps": 33, "percent_of_heat": 1.1}, {"branch": 1, "at": "q = (1/23, 0, 0)", "equivalent_wavevectors": 4, "frequency_cm-1": 11, "speed_km_per_s": 2.2, "lifetime_ps": 78, "percent_of_heat": 0.8}, {"branch": 1, "at": "q = (1/23, 1/23, 1/19)", "equivalent_wavevectors": 8, "frequency_cm-1": 19, "speed_km_per_s": 2.4, "lifetime_ps": 45, "percent_of_heat": 0.8}, {"branch": 3, "at": "q = (2/23, 1/23, 0)", "equivalent_wavevectors": 8, "frequency_cm-1": 49, "speed_km_per_s": 4.1, "lifetime_ps": 17, "percent_of_heat": 0.8}], "heat_capacity_weighted_anharmonic_linewidth_percent_of_frequency": 2.2, "cubic_forces_at_classical_thermal_displacements_percent_of_harmonic": 22, "four_phonon_percent_of_heat_carrying_phonons_scattering": 16, "tunnelling_percent_of_conductivity": 1}, "structure": {"cell": {"a": 2.834, "c": 3.659}, "sites": [["Mn", "1a", 0, 0, 0], ["Pt", "1d", 0.5, 0.5, 0.5]], "relaxed_in": "r²SCAN", "starting_structure": "a measured one from the Crystallography Open Database"}, "ground_state": {"method": "r²SCAN", "program": "dft", "energy_above_hull_meV_per_atom": 0, "magnetic_order": "antiferromagnetic"}, "notes_on_the_results": {"notes": ["The conductivity would be 24% higher without four-phonon scattering, and 4% lower in the relaxation-time approximation.", "Our own correction for the longest sound waves, which phono3py's mesh samples poorly, gives 8% of the conductivity.", "A separate calculation of its harmonic spectrum, by frozen waves, found no imaginary mode at its own wavevectors."]}, "run_times": {"this_property": ["Drawing of randomly displaced supercells: 1 s on 4 vCPUs (Intel Xeon).", "r²SCAN single point, 82 runs (spin-polarised): from 27 s (16 atoms, 4×4×4 k-mesh) to 4.3 min (28 atoms, 70 k-points) on 16 vCPUs, summing to 1.8 h.", "phono3py and FourPhonon, phonon Boltzmann transport with three-phonon scattering and randomly sampled four-phonon processes, after a fit of force constants to given forces (2 atoms, 10,051 three-phonon q-points): 4.9 min on 16 vCPUs (Intel Xeon).", "Together these used 30 vCPU-hours."]}}